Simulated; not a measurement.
{"formula": "ZnHf6N3", "space_group": "P2_1/m", "property": "relaxed structure and formation energy", "method": {"name": "r²SCAN", "program": "dft", "known_error": "On compounds other than oxides and halides in our tests, it missed measured formation enthalpies by 0.06 eV per atom and volumes by 1.6% on average. Its competing phases and elements may have used any of our builds. Put on one zero, their energies agreed within 0.13 meV per atom in nine of ten, but about one magnetic run in fifty ended in another state."}, "notes": ["A learned potential took the relaxation's first steps, and DFT finished it. No distortion of lower symmetry was looked for, except any that an order of spins or orbitals brings, so the crystal may be unstable against one.", "The values with spin–orbit coupling rest on a further run, with no atom moved. All the others leave it out.", "The hull is built from a list of measured and predicted phases of these elements, in the same method. Most of those were relaxed by a learned potential and then loosely by DFT, which in a few left the potential's cell as it was.", "In our tests the cohesive energies of 22 transition metals missed by 0.4 eV per atom on average, and a compound carries its elements' errors in proportion.", "The states at the Fermi level are averaged over about 0.1 eV.", "A label such as Hf1 counts that element's sites, in the structure's order.", "The formation energy is relative to hcp Zn, hcp Hf and N₂ molecules.", "Our list of phases has no other structure of this formula, so none was compared."], "structure": {"cell": {"a": 9.966, "b": 3.19, "c": 10.099, "beta": 108.32}, "sites": [["Zn", "2e", 0.1117, 0.25, 0.365], ["Hf", "2e", 0.0438, 0.25, 0.8737], ["Hf", "2e", 0.2592, 0.25, 0.169], ["Hf", "2e", 0.4487, 0.25, 0.7355], ["Hf", "2e", 0.6406, 0.25, 0.5472], ["Hf", "2e", 0.6536, 0.25, 0.0507], ["Hf", "2e", 0.8432, 0.25, 0.3615], ["N", "2e", 0.2358, 0.25, 0.7861], ["N", "2e", 0.4507, 0.25, 0.3584], ["N", "2e", 0.858, 0.25, 0.9767]], "relaxed_in": "r²SCAN", "before_relaxation": {"source": "a calculated one from the Alexandria database", "space_group": "P2_1/m", "cell": {"a": 9.997, "b": 3.204, "c": 10.15, "beta": 108.24}, "sites": [["Zn", "2e", 0.112, 0.25, 0.3661], ["Hf", "2e", 0.0448, 0.25, 0.8756], ["Hf", "2e", 0.2592, 0.25, 0.1697], ["Hf", "2e", 0.4488, 0.25, 0.7352], ["Hf", "2e", 0.6399, 0.25, 0.5471], ["Hf", "2e", 0.6555, 0.25, 0.0511], ["Hf", "2e", 0.8421, 0.25, 0.3598], ["N", "2e", 0.2377, 0.25, 0.7882], ["N", "2e", 0.4512, 0.25, 0.3581], ["N", "2e", 0.8576, 0.25, 0.9753]]}}, "values": {"formation_energy_eV_per_atom": -1.201, "energy_above_hull_meV_per_atom": 93, "cohesive_energy_eV_per_atom": 6.6, "band_gap_eV": 0.0, "states_at_fermi_level_per_eV_per_atom": 0.44, "unenhanced_sommerfeld_coefficient_mJ_per_K2_per_mol_of_atoms": 1.04, "density_g_per_cm3": 12.84, "volume_Å3_per_atom": 15.24, "magnetic_order": "none", "formation_energy_with_spin_orbit_eV_per_atom": -1.202, "band_gap_with_spin_orbit_eV": 0.0, "states_at_fermi_level_with_spin_orbit_per_eV_per_atom": 0.45, "dimensions_of_bonding": 3, "is_polar": false, "nearest_neighbours_Å": {"Hf–N": 2.16, "Zn–Hf": 2.67}, "neighbours": {"Zn": "8 Hf at 2.67 to 3.10 Å and 2 Zn at 3.19 Å", "Hf1": "4 N (2 at 2.20, 1 at 2.35 and 1 at 2.39 Å), 2 Zn at 2.90 Å and 11 Hf at 3.08 to 3.35 Å", "Hf2": "3 N (2 at 2.23 and 1 at 2.24 Å), 1 Zn at 2.81 Å and 11 Hf at 3.07 to 3.32 Å", "Hf3": "3 N (2 at 2.25 and 1 at 2.33 Å) and 12 Hf at 3.09 to 3.20 Å", "Hf4": "3 N (2 at 2.20 and 1 at 2.22 Å), 2 Zn at 2.84 Å and 10 Hf at 3.09 to 3.19 Å", "Hf5": "3 N (2 at 2.31 and 1 at 2.38 Å) and 12 Hf at 3.07 to 3.32 Å", "Hf6": "2 N at 2.16 Å (95° apart), 3 Zn (1 at 2.67 and 2 at 3.10 Å) and 8 Hf at 3.11 to 3.34 Å", "N1 and N3": "6 Hf at 2.16 to 2.39 Å [NHf₆ octahedron, angles 83 to 96°]", "N2": "6 Hf at 2.20 to 2.25 Å [NHf₆ octahedron]"}, "lowest_mixture_of_other_formulas": [{"formula": "Hf3N2", "space_group": "R-3m", "share_of_atoms": 0.5, "formation_energy_eV_per_atom": -1.608, "structure_is_from": "the Materials Project"}, {"formula": "Hf3ZnN", "space_group": "Cmcm", "share_of_atoms": 0.5, "formation_energy_eV_per_atom": -0.98, "structure_is_from": "the Materials Project"}], "energy_above_that_mixture_meV_per_atom": 93}, "notes_on_the_results": {"notes": ["Through its 2 to 4 N, each Hf shares edges with 1 to 5 Hf, and corners with 8 to 13 Hf (Hf–N–Hf 83 to 180°). That count leaves out Zn.", "No lower state came from starting with parallel or opposed spins."]}, "run_times": {"relaxation_and_ground_state": ["The learned potential PET-MAD, first guess at the structure, which DFT may not use (20 atoms): 12 s on 4 vCPUs (Intel Xeon).", "r²SCAN single point, 5 runs (20 atoms, spin-polarised): from 37 s (36 k-points) to 64 s (108 k-points, light settings) on 4 vCPUs, summing to 4.2 min.", "r²SCAN single point, 7 runs (20 atoms): from 14 s (108 k-points, light settings) to 41 s (108 k-points, spin-polarised, light settings) on 16 vCPUs, summing to 3.3 min.", "r²SCAN relaxation (20 atoms, 140 k-points, 6 steps): 30 s on 16 vCPUs (AMD EPYC).", "r²SCAN single point with band energies (20 atoms, 144 k-points, bands at 212 k-points): 4 s on one H100 GPU.", "r²SCAN single point with density of states (20 atoms, 81 k-points, 648-point k-mesh for the density of states): 4 s on one H100 GPU.", "r²SCAN+SOC single point with density of states (20 atoms, 81 k-points, 648-point k-mesh for the density of states): 12 min on 16 vCPUs (Intel Xeon).", "Together these used 4.4 vCPU-hours and 7 s of an H100."]}}